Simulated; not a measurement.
{"title": "Selective deposition: AlMe₂(OiPr) [isopropoxodimethylaluminium] on a layer of the inhibitor SiMe₂(NMe₂)₂ [bis(dimethylamino)dimethylsilane] on bare Ru(0001)", "layer": {"each_molecule_binds_by": "SiMe₂(NMe₂)₂ → SiC₆H₁₇N₂* + ½ H₂", "molecules_in_the_full_cell": 3, "molecules_per_nm2": 1.9, "note": "The layer is taken as given here, whether or not it would form and last at a process's temperature."}, "notation": "A star marks what is bound to the surface, and an inhibitor's group is written as its formula in square brackets.", "series": [{"series": "Selective deposition: AlMe₂(OiPr) [isopropoxodimethylaluminium] on a layer of SiMe₂(NMe₂)₂ [bis(dimethylamino)dimethylsilane] on each surface", "what_changes": "the surface"}, {"series": "Selective deposition: each precursor on a layer of SiMe₂(NMe₂)₂ [bis(dimethylamino)dimethylsilane] on bare Ru(0001)", "what_changes": "the precursor"}, {"series": "Selective deposition: AlMe₂(OiPr) [isopropoxodimethylaluminium] on a layer of each inhibitor on bare Ru(0001)", "what_changes": "the inhibitor"}], "method": {"slab": "The slab was cut from the bulk crystal, with 4 atomic layers. The lowest 2 are held at the bulk's places. Its pattern was then repeated in a wider cell. Learned potentials proposed the layer's packing. For this record DFT relaxed all but the 50 held atoms of the slab's 178 (Ru₁₀₀Si₃C₁₈H₅₁N₆), in a periodic cell of 13.49 by 13.49 Å at 120° (1.57 nm²) that is 30 Å high. Those atoms and that height are the full layer's.", "dft": "Plane-wave PAW DFT, with a cutoff of 540 eV (around which the plane waves fade out), a 2×2 mesh of k-points shifted from Γ by 0.5 and 0.5 of a step, Gaussian smearing of 0.2 eV and a dipole correction. Each gas is one molecule in a box, at the same cutoff. Structures were converged on r²SCAN+rVV10's own forces, to 0.05 eV/Å, or at worst 0.1, unless a doubt says otherwise, by our optimiser, in which a learned potential only chooses the next point. Each energy is then a single point with a search for lower electronic states, magnetic ones included. The values in optB88-vdW and rev-vdW-DF2 are such single points on r²SCAN+rVV10's structures, and not those methods' own minima or saddles.", "search": "The structures were proposed by the potential PET-MAD (PET-MAD-S 1.6, learned from r²SCAN without spin), with D3(BJ) added. For binding, the whole precursor was dropped on the layer from up to 30 starts, and the lowest were briefly annealed with the layer. A reaction's own start counts as bound too, unless the potential's way in to it has a hump that would hinder it. A lower start behind such a hump is noted, or listed as a reaction if it binds by over 1.8 eV. Each search's energies count from the lowest, in DFT, of a few forms of the layer alone, among them any lower one that it had itself made. These reactions were searched, unless a note says otherwise: the sort that is fastest on the clean face and up to two others, at the roomiest places that the layer leaves, and the likeliest of a few sorts of attack on the inhibitor. For each, the precursor was lowered into the layer from up to 30 starts, held with its bonds half made, and annealed. The lowest structures were climbed to saddles, or scanned along those bonds. Where the top was low, the precursor was also drawn back out by stages, to look for a higher point on its way in. DFT then converged the best path's top and its products, but didn't follow the path between them. A saddle has a negative curvature in DFT along the reacting bonds, and may have soft unstable motions besides. Where none was reached, the top is a structure that springs held, without the springs' energy, which can lie above or below the true saddle. Where the way in has a top too, the values are for the one whose free energy at 500 K is estimated to be higher, and each rate takes whichever is higher by its own method and temperature. A second learned potential also annealed some of the best structures, and its structure is used where DFT found that clearly lower. A lower pose or path, or another reaction altogether, may exist.", "warnings": "The optimiser's points go through the program's interface for dynamics, which can warn of a trajectory's energy whenever the search jumps to an unrelated structure. A real change of electronic state at a given structure shows against its single point, and is then listed as a doubt.", "states": "All of these are r²SCAN+rVV10's, unless a key names another method. An atom's number is its place in the cell, and a bonded neighbour is any atom within about 1.3 times the sum of the covalent radii, which at a saddle can be a mere contact. Energies count from the surface before the step, with any arriving gas far away. The dipole is the whole cell's, and is positive where its positive end is on top. The room above a site is the mean distance to the inhibitors' nearest heavy atom from points 1.5, 3 and 4.5 Å above it, each counted up to 6 Å. Positions are those of the precursor and the atoms that hold it, with the vacuum along +z.", "rates": "Rates are by transition-state theory, from each named method's energies on r²SCAN+rVV10's structures, with a value for each temperature. The spread is the range of the methods' logarithms. rev-vdW-DF2 and optB88-vdW are close kin, so their agreement shows little. Gases are ideal, with their translation, rigid rotation, symmetry number and spin. Estimated vibrations come from a rule of ours, which turns a gas's rigid motions into soft vibrations and is fitted to calculated ones, so their prefactors are only typical ones. On 919 calculated states, most of them outside that fit, it misses the free energy's thermal part by 12% on average (about 13-fold in a rate at 280 °C), and by far more with bulky ligands, so it's shifted to match a like calculated state where there is one. For a bulky precursor that is bonded or reacting on an insulator's layer, that shift instead comes from fits of ours to how tightly its structure is held, made on about 4,000 calculated states. With each face left out in turn, they miss those states' thermal part by 5% on average (about threefold in a rate at 250 °C). They're less sure in the most crowded states, and at a top that is no saddle. On a conductor's layer the same fits are used, and are less sure, since they were made on insulators. They're corrected there by half of their mean miss on the clean face, for that precursor or else for others. Every site is taken to cover 0.2 nm², to match the calculated one, to ignore its neighbours and to trap each molecule that strikes it while it's empty. Desorption follows from that by detailed balance. “At once” marks a constant over kT/h, about 10¹³ s⁻¹, where this theory fails and no spread is given. A reaction's rate is how fast an unreacted site is converted for good, if that were its only reaction. A product can fall back until its by-product leaves, or until a further step uses it up, which is assumed to take a second. Only the time that a site spends unreacted is counted, so a rate can exceed that step's. The rate includes the wait for a molecule, so it can't exceed the collisions, and methods that all reach that limit may still differ on the barrier. Tunnelling, other conformers and a weakly bound molecule's free gliding are left out, so the spread isn't the whole error. These are single steps on an ideal face, and not rates of growth."}, "known_errors": ["This method's transition states missed our check against measurements: r²SCAN+rVV10 put 18 of 19, mostly of small molecules on silicon and metals, lower against the gas than experiments do, and was off by 0.38 eV on average (76% of their mean size, or 3.7 decades in a rate at 250 °C), and rev-vdW-DF2 by 0.30 eV (59%). A second check judged r²SCAN+rVV10's mean errors by pass marks that we fixed beforehand. Its measurements are mostly of small molecules, and its desorptions mostly of weakly bound ones, near 200 K. The 55 free-energy barriers to desorption from metals were 22% off, mostly too high, which passes, but is no better than guessing one value for all (rev-vdW-DF2 was 30% off, mostly too low, and misses). Without Au and Ag r²SCAN+rVV10's error is 32%, which would miss. The 31 on bare oxides and graphite were 18% off, which passes (rev-vdW-DF2 was 29% off, and misses). The 20 prefactors of desorption were 1.5 decades off, mostly too high, which only just passes, but is no better than guessing one value for all. The 16 free-energy barriers to a first reaction on metals were 26% off, mostly too low, which misses (rev-vdW-DF2 was 26% off, mostly too low, and misses). The 14 free-energy barriers to a layer's decomposition on metals were 51% off, mostly too high, which misses, and is no better than guessing one value for all (rev-vdW-DF2 was 50% off, and misses). The worst was four times too high, in a perfect layer that left its fragments no free site, and 3 more layers gave no value. The 10 chances that a precursor reacts at a collision were 4.2 decades off, too high in 8, which misses, and is no better than guessing one value for all (rev-vdW-DF2 was 4.0 decades off, too high in 8, and misses). About half of those references are our estimates from the dose that saturates a face, whereas the calculation is for its best site. The 12 chances that H₂ or CH₄ reacts at a collision with a metal were 1.6 decades off, too high in 12, which passes (rev-vdW-DF2 was 1.0 decades off, too high in 10, and passes). The 43 full layers' densities were 27% off, which misses. On metals the outcome was right for 42 of 43 molecules that react on heating, and 18 of 27 that leave whole, which misses. Another 5 of its slowest cases hadn't ended. No rate was checked for a precursor of Mo, Ru or Hf, on a native oxide, or for any precursor on a layer.", "The layer is one packing in a small periodic cell, on an ideal slab, and a missing molecule repeats in every cell. A real layer has a range of gaps, and boundaries and dirt, and can spread aside to make room. A co-reactant can also change it, as by hydrolysing a silane's remaining ligands. So these numbers don't say whether a real film grows. No barrier in a layer has been checked against a measurement.", "Forty cases on layers were searched again, from another seed and with twice the effort. In r²SCAN+rVV10, 76 bound states moved by 0.06 eV on average (5% of the binding), and three were lower by 0.2 to 0.9 eV. 126 reactions' tops moved by 0.15 eV (13% of their mean distance from the gas's level): 12 were lower by 0.2 to 1.3 eV, and 14 higher by 0.2 to 1.0. So the fastest rate at 250 °C moved over a hundredfold on 17 of 75 faces. Both searches share their potentials and their rules for sites, and can miss the same path.", "Outside the rates, energies are electronic ones, extrapolated to no smearing, with no zero-point, thermal or entropy terms and no spin–orbit coupling. They hold for this slab and coverage, and the slab's size wasn't varied for this case.", "These are calculated steps on ideal slabs, and no forecast of whether or where a film grows, even where the methods agree. A rule that we built on such steps called 22 of 50 published cases of selective deposition rightly (44%), where always saying “no selectivity” gets 25."], "on_the_full_layer": {"the_layer_alone": {"room_above_the_roomiest_site_Å": 2.3, "work_function_eV": 2.97, "dipole_e_Å": 1.9}, "binding": {"value": {"quantity": "adsorption energy of the whole precursor, which is negative where it binds", "eV": {"r²SCAN+rVV10": -1.27, "optB88-vdW": -1.27, "rev-vdW-DF2": -1.04}, "agreement": "The slab's 3 methods with dispersion agree on the sign, and span 0.23 eV, or 18% of r²SCAN+rVV10's value."}, "held_by": "bonding of its Al to an inhibitor's N", "shortest_distances_Å": {"its Al to an inhibitor's N": 2.08}, "height_of_its_Al_above_the_undisturbed_layer's_highest_heavy_atom_Å": 0.6, "bader_charge_of_the_bound_molecule_e": 0.0}, "reactions": [{"sort": "scission of its Al–Me bond", "equation": "AlMe₂(OiPr) → AlMe(OiPr)* + Me*"}, {"sort": "an attack at the N that anchors the inhibitor, with a ligand going to the face's Ru", "equation": "[C₆H₁₇N₂Si]* + AlMe₂(OiPr) → Me* + [C₆H₁₇N₂Si]AlMe(OiPr)*", "outcome": "Its products didn't keep their bonds as DFT relaxed them."}], "not_searched": ["The clean face's reaction AlMe₂(OiPr) → C₅H₁₂AlO* + H*, by C–H scission wasn't searched here."], "rates": {"celsius": [150, 250, 350], "gas_pressure_Pa": 10, "log10_collisions_with_a_site_per_second": [4.4, 4.3, 4.3], "the_whole_molecule": {"vibrations": "estimated", "entropy_of_adsorption_J_per_mol_K_at_250_C_and_1_bar": -230, "desorption": {"log10_prefactor_per_second_at_250_C": 20.1, "arrhenius_activation_energy_eV_at_250_C": {"r²SCAN+rVV10": 1.19, "rev-vdW-DF2": 0.96, "optB88-vdW": 1.19}, "log10_rate_constant_per_second": {"r²SCAN+rVV10": [5.9, 8.6, 10.5], "rev-vdW-DF2": [8.6, 10.8, 12.3], "optB88-vdW": [5.9, 8.6, 10.4], "spread": [2.7, 2.2, 1.9]}}, "log10_share_of_sites_taken_if_it_did_not_react": {"r²SCAN+rVV10": [-1.5, -4.3, -6.2], "rev-vdW-DF2": [-4.3, -6.5, -8.0], "optB88-vdW": [-1.5, -4.3, -6.1], "spread": [2.8, 2.2, 1.9]}}, "reactions": [{"equation": "AlMe₂(OiPr) → AlMe(OiPr)* + Me*"}]}}, "on_the_layer_with_one_molecule_missing": {"the_layer_alone": {"room_above_the_roomiest_site_Å": 4.1, "work_function_eV": 3.05, "dipole_e_Å": 1.83}, "binding": {"value": {"quantity": "adsorption energy of the whole precursor, which is negative where it binds", "eV": {"r²SCAN+rVV10": -2.37, "optB88-vdW": -2.04, "rev-vdW-DF2": -1.94}, "agreement": "The slab's 3 methods with dispersion agree on the sign, and span 0.43 eV, or 18% of r²SCAN+rVV10's value."}, "held_by": "bonding of its Al to the face's Ru, bonding of its C to the face's Ru and bonding of its O to the face's Ru", "shortest_distances_Å": {"its C to the face's Ru": 2.28, "its Al to the face's Ru": 2.52}, "height_of_its_Al_above_the_undisturbed_layer's_highest_heavy_atom_Å": -2.6, "bader_charge_of_the_bound_molecule_e": 0.15}, "reactions": [{"sort": "scission of its Al–Me bond", "equation": "AlMe₂(OiPr) → AlMe(OiPr)* + Me*"}], "not_searched": ["No further reaction was searched, since in the learned potential the precursor reacts freely with the face itself."], "rates": {"celsius": [150, 250, 350], "gas_pressure_Pa": 10, "log10_collisions_with_a_site_per_second": [4.4, 4.3, 4.3], "the_whole_molecule": {"vibrations": "estimated", "entropy_of_adsorption_J_per_mol_K_at_250_C_and_1_bar": -244, "desorption": {"log10_prefactor_per_second_at_250_C": 20.8, "arrhenius_activation_energy_eV_at_250_C": {"r²SCAN+rVV10": 2.3, "rev-vdW-DF2": 1.87, "optB88-vdW": 1.97}, "log10_rate_constant_per_second": {"r²SCAN+rVV10": [-6.5, -1.3, 2.3], "rev-vdW-DF2": [-1.4, 2.9, 5.7], "optB88-vdW": [-2.7, 1.8, 4.9], "spread": [5.1, 4.2, 3.4]}}, "log10_share_of_sites_taken_if_it_did_not_react": {"r²SCAN+rVV10": [0.0, 0.0, 0.0], "rev-vdW-DF2": [0.0, 0.0, -1.4], "optB88-vdW": [0.0, 0.0, -0.7], "spread": [0.0, 0.0, 1.4]}}, "reactions": [{"equation": "AlMe₂(OiPr) → AlMe(OiPr)* + Me*"}]}}, "run_times": ["annealing of the layer with the learned potential PET-MAD and D3(BJ), 2 runs (152 to 178 atoms): 376 to 826 s each on 16 vCPUs (AMD EPYC).", "search for the precursor's poses on the layer with the learned potential PET-MAD and D3(BJ), 2 runs (172 to 198 atoms): 796 to 1,140 s each on 16 vCPUs (AMD EPYC, Intel Xeon).", "search for the precursor's reaction in the layer with the learned potential PET-MAD and D3(BJ), 3 runs (172 to 198 atoms): 3,416 to 4,522 s each on 16 vCPUs (AMD EPYC).", "r²SCAN+rVV10 relaxation of a molecule in the DFT code, with the learned potential PET-MAD choosing the steps (20 atoms): 69 s on 8 vCPUs (Intel Xeon).", "r²SCAN+rVV10 single point of a molecule in the DFT code, with a search for lower electronic states (20 atoms): 40 s on 8 vCPUs (AMD EPYC).", "r²SCAN+rVV10 relaxation, with the learned potential PET-MAD choosing the steps, 13 runs (152 to 198 atoms): 114 to 795 s each on 16 vCPUs (AMD EPYC, Intel Xeon).", "anneals by molecular dynamics, and relaxations with a learned potential, and not DFT, 6 runs (172 to 198 atoms): 151 to 192 s each on one shared H100.", "r²SCAN+rVV10 single point, with a search for lower electronic states, 10 runs (152 to 198 atoms): 1,760 to 4,567 s each on 16 vCPUs (AMD EPYC, Intel Xeon).", "r²SCAN+rVV10 held relaxation, with the learned potential PET-MAD choosing the steps, 3 runs (198 atoms): 369 to 753 s each on 16 vCPUs (AMD EPYC, Intel Xeon).", "rev-vdW-DF2 single point, with a search for lower electronic states, 10 runs (152 to 198 atoms): 715 to 4,339 s each on 16 vCPUs (AMD EPYC, Intel Xeon).", "optB88-vdW single point, with a search for lower electronic states, 10 runs (152 to 198 atoms): 782 to 1,647 s each on 16 vCPUs (AMD EPYC, Intel Xeon).", "rev-vdW-DF2 single point of a molecule in the DFT code, with a search for lower electronic states (20 atoms): 150 s on 8 vCPUs (Intel Xeon).", "optB88-vdW single point of a molecule in the DFT code, with a search for lower electronic states (20 atoms): 40 s on 8 vCPUs (AMD EPYC).", "r²SCAN+rVV10 search for a saddle in the DFT code, with the learned potential PET-MAD choosing the steps, 2 runs (172 atoms): 2,081 to 2,982 s each on 16 vCPUs (Intel Xeon)."]}